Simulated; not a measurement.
{"formula": "Sc4InAl3", "space_group": "Pmma", "property": "surface energy and work function", "of": {"face": "(1 0 0)", "terminations": ["Sc2Al2, with Sc2InAl at 2.48 Å beneath it as cut", "Sc2InAl, with Sc2Al2 at 2.48 Å beneath it as cut"]}, "method": {"name": "r²SCAN on a slab", "program": "dft", "known_error": "In our r²SCAN tests on four faces of Fe and Ni, work functions were 0.25 to 1.0 eV too low, and Fe's mean surface energy matched measurement; other magnets' are untested."}, "notes": ["The slab was started in the crystal's magnetic order, and no other was tried at the face.", "The surface stress is rough: in our test on one face of a metal, it went from 0.8 to 1.9 N/m with the mesh and the thickness.", "The slab's two sides differ, so its energy and stress are their means, and any pair of numbers is in the order of the terminations.", "The slab is bare and stoichiometric. A learned potential (PET-OMat) chose its cut and starting positions, from which r²SCAN relaxed it, with its middle held. A reconstruction may have been missed, and no other thickness was tried."], "caution": "The crystal's structure or ground state is in some doubt; see the notes after the results.", "structure": {"cell": {"a": 9.908, "b": 6.269, "c": 5.163}, "sites": [["Sc", "4g", 0, 0.2554, 0], ["Sc", "4k", 0.25, 0.2548, 0.3736], ["In", "2c", 0, 0, 0.5], ["Al", "2d", 0, 0.5, 0.5], ["Al", "2e", 0.25, 0, 0.8678], ["Al", "2f", 0.25, 0.5, 0.8593]], "relaxed_in": "r²SCAN", "starting_structure": "a calculated one from the Alexandria database", "slab": {"atoms": 32, "thickness_A": 19.8, "surface_cell": {"a": 5.16, "b": 6.27, "gamma": 90.0}}}, "values": {"mean_surface_energy_J_per_m2": 1.25, "work_function_eV": [3.99, 3.87], "mean_tensile_surface_stress_averaged_over_directions_N_per_m": 0.9, "outer_atoms_move_out_from_slab_middle_A": [{"Sc": 0.05, "Al": -0.02}, {"Sc": 0.02, "In": 0.08, "Al": -0.13}]}, "ground_state": {"method": "r²SCAN", "program": "dft", "energy_above_hull_meV_per_atom": 28, "magnetic_order": "antiferromagnetic"}, "notes_on_the_results": {"notes": ["The cut breaks 18.5 Sc–Al (2.99 to 3.03 Å), 6.2 Sc–In (3.02 Å), 6.2 Sc–Sc (3.14 Å), 3.1 Al–Al (3.09 Å) and 3.1 In–Al (3.12 Å) bonds per nm², for the two new faces together.", "The remaining notes are on the crystal's structure and ground state.", "DFT often gives a metal weak moments that the real one lacks, so this one's may not be real."]}, "run_times": {"this_property": ["The learned potential PET-OMat, first guess at the structure, which DFT may not use (16 atoms): 8 s on 4 vCPUs (Intel Xeon).", "The learned potential PET-OMat, screening and relaxations of candidate slabs, 3 runs (at most 96 atoms): from 38 s (1 face) to 5.2 min (13 faces) on 16 vCPUs (AMD EPYC), summing to 6.7 min.", "r²SCAN relaxation in a fixed cell, 3 runs (32 atoms, spin-polarised, cell with vacuum, 5 steps): from 1.8 min to 7.3 min (both of those: 28 k-points) on 16 vCPUs (AMD EPYC), summing to 12 min.", "r²SCAN single point, 6 runs (spin-polarised): from 54 s (16 atoms, 693 k-points) to 16 min (32 atoms, 55 k-points, cell with vacuum) on 16 vCPUs, summing to 25 min.", "Together these used 12 vCPU-hours.", "These runs were for 3 cuts of its faces together."]}}